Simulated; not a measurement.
{"formula": "Na2MgSn2Se6", "space_group": "C2/m", "property": "Mössbauer parameters", "of": {"nucleus": "119Sn"}, "method": {"name": "r²SCAN+rVV10", "program": "dft", "known_error": "In our tests its isomer shifts missed 27 measured ones by 0.12 mm/s on average, and its splittings were typically a quarter off, and too large for tin(II)."}, "notes": ["The parameters are for atoms at rest. Velocities are for the γ ray of 23.87 keV. The splitting has the sign of eQVzz, for the excited level's tabulated quadrupole moment Q of −132 mb (Stone, IAEA, INDC(NDS)-0833, 2021).", "The isomer shift is against CaSnO₃ or SnO₂, from the density at the nucleus by a straight line that is fitted to the measured shifts of 27 sites. How well it ranks similar crystals hasn't been tested.", "Spin–orbit coupling is left out, which can move the gradients at and beside Sn. In our tests it moved some heavy elements' by next to nothing, and Bi's in Bi₂Se₃ by over half.", "The remaining notes are on the crystal's structure and ground state.", "The gap in r²SCAN+rVV10 is typically 20 to 30% too narrow, by our tests."], "structure": {"cell": {"a": 6.74, "b": 11.65, "c": 7.379, "beta": 108.16}, "sites": [["Na", "4g", 0, 0.1653, 0], ["Mg", "2c", 0, 0, 0.5], ["Sn", "4h", 0, 0.3309, 0.5], ["Se", "4i", 0.266, 0, 0.2854], ["Se", "8j", 0.2428, 0.1699, 0.7209]], "relaxed_in": "r²SCAN+rVV10", "starting_structure": "a guess, made by putting other elements into another crystal's structure, and relaxing or resizing it with learned potentials"}, "values": {"sites": {"Sn": {"isomer_shift_mm_per_s": 1.32, "quadrupole_splitting_mm_per_s": -0.29, "Vzz_1e21_V_per_m2": 3.45, "asymmetry": 0.08, "Vzz_axis": "towards a neighbouring Se"}}}, "ground_state": {"method": "r²SCAN+rVV10", "program": "dft", "energy_above_hull_meV_per_atom": 4, "magnetic_order": "none"}, "notes_on_the_results": {"notes": ["By Löwdin's projections, Sn's valence shell holds 1.23 s and 2.07 p electrons, of which the p orbital along the axis of Vzz holds 0.68 electrons, and the two across it 0.70 each on average. These counts move charge from anions to cations, so they compare only between sites with like neighbours, and to about 0.03 electron. In our tests an imbalance of under 0.2 electron followed the gradient poorly. In a few test crystals an s electron was worth about +3.6 mm/s of shift, and a p electron −0.4."]}, "run_times": {"this_property": ["r²SCAN+rVV10 single point with electric field gradients (11 atoms, 180 k-points): 13 s on 16 vCPUs (AMD EPYC).", "r²SCAN+rVV10 single point (11 atoms, 180 k-points): 15 s on 16 vCPUs (AMD EPYC).", "Together these used 7.5 vCPU-minutes."]}}